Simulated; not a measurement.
{"formula": "USi2", "space_group": "I4_1/amd", "property": "formation and cohesive energy", "units": {"formation energy": "eV per atom", "cohesive energy": "eV per atom"}, "notes": ["These energies are for 0 K, without zero-point motion, and without spin–orbit coupling unless their method names it.", "The starting structure is a calculated one from the Materials Project, with 6 atoms in the primitive cell.", "Real samples usually lack some of their Si. This is the ideal structure, with none missing.", "Each ground state has the lowest of a few collinear magnetic orders, which needn't be the real crystal's.", "A method without structure_from relaxed the crystal itself. Its time sums all of its runs on this crystal, with any search of magnetic orders. A method with structure_from starts from that ground state, whose runs its time leaves out, and so does one with relaxed_again_from, which then relaxes the crystal by its own method. Runs on elements and free atoms, which many crystals share, are mostly left out too. Machines differ, so like runs' times can differ severalfold. K-points are counted before symmetry."], "calculated": {"learned potentials": [{"method": "MACE-MPA-0 (a learned potential that was trained on PBE), at its own relaxed structure and not DFT's", "program": "UPET 0.3.1; MACE 0.3.16; ASE 3.30", "values": {"formation energy": -0.311}, "vCPU_hours": 0.22, "longest_run": "The learned potentials MACE-MPA-0, PET-OMat and PET-OMATPES, relaxation in each (6 atoms): 30 s on 4 vCPUs (AMD EPYC)", "time_is_shared_with": ["PET-OMATPES", "PET-OMat"]}, {"method": "PET-OMat (a learned potential that was trained on PBE), at its own relaxed structure and not DFT's", "program": "UPET 0.3.1; MACE 0.3.16; ASE 3.30", "values": {"formation energy": -0.328}, "vCPU_hours": 0.22, "longest_run": "The learned potentials MACE-MPA-0, PET-OMat and PET-OMATPES, relaxation in each (6 atoms): 30 s on 4 vCPUs (AMD EPYC)", "time_is_shared_with": ["PET-OMATPES", "MACE-MPA-0"]}, {"method": "PET-OMATPES (a learned potential that was trained on r²SCAN), at its own relaxed structure and not DFT's", "program": "UPET 0.3.1; MACE 0.3.16; ASE 3.30", "values": {"formation energy": -0.383}, "vCPU_hours": 0.22, "longest_run": "The learned potentials MACE-MPA-0, PET-OMat and PET-OMATPES, relaxation in each (6 atoms): 30 s on 4 vCPUs (AMD EPYC)", "time_is_shared_with": ["PET-OMat", "MACE-MPA-0"]}], "the local density approximation": [{"method": "LDA", "program": "our DFT code", "notes": ["Its PAW files were made for PBE, and in tests two programs' LDA formation energies typically differed by 0.01 eV per atom, and by 0.02 in oxides."], "values": {"formation energy": -0.265}, "magnetic_order": "antiferromagnetic", "vCPU_hours": 0.36, "longest_run": "Our DFT code, LDA single point with band energies (6 atoms, 972 k-points, bands at 184 k-points, spin-polarised): 41 s on 4 vCPUs (AMD EPYC)"}], "GGAs": [{"method": "BLYP", "program": "our DFT code", "values": {"formation energy": -0.168}, "magnetic_order": "antiferromagnetic", "vCPU_hours": 0.41, "longest_run": "Our DFT code, BLYP single point with band energies (6 atoms, 800 k-points, bands at 172 k-points, spin-polarised): 38 s on 4 vCPUs (AMD EPYC)"}, {"method": "PBE", "program": "VASP 6.6.1", "values": {"formation energy": -0.346}, "magnetic_order": "antiferromagnetic"}, {"method": "PBE", "program": "our DFT code", "values": {"formation energy": -0.34}, "magnetic_order": "antiferromagnetic", "vCPU_hours": 0.45, "longest_run": "Our DFT code, PBE single point with band energies (6 atoms, 800 k-points, bands at 184 k-points, spin-polarised): 36 s on 4 vCPUs (AMD EPYC)"}, {"method": "PBEsol", "program": "our DFT code", "values": {"formation energy": -0.322}, "magnetic_order": "antiferromagnetic", "vCPU_hours": 0.36, "longest_run": "Our DFT code, PBEsol single point with band energies (6 atoms, 972 k-points, bands at 184 k-points, spin-polarised): 44 s on 4 vCPUs (AMD EPYC)"}, {"method": "revPBE", "program": "our DFT code", "values": {"formation energy": -0.347}, "magnetic_order": "antiferromagnetic", "vCPU_hours": 0.43, "longest_run": "Our DFT code, revPBE single point with band energies (6 atoms, 800 k-points, bands at 184 k-points, spin-polarised): 43 s on 4 vCPUs (AMD EPYC)"}, {"method": "RPBE", "program": "our DFT code", "values": {"formation energy": -0.35}, "magnetic_order": "antiferromagnetic", "vCPU_hours": 0.36, "longest_run": "Our DFT code, RPBE single point with band energies (6 atoms, 800 k-points, bands at 184 k-points, spin-polarised): 35 s on 4 vCPUs (AMD EPYC)"}], "GGAs with dispersion forces": [{"method": "BEEF-vdW", "program": "VASP 6.6.1", "values": {"formation energy": -0.417}, "magnetic_order": "antiferromagnetic"}, {"method": "optB86b-vdW", "program": "VASP 6.6.1", "values": {"formation energy": -0.306}, "magnetic_order": "antiferromagnetic"}, {"method": "optB88-vdW", "program": "VASP 6.6.1", "values": {"formation energy": -0.257}, "magnetic_order": "antiferromagnetic"}, {"method": "PBE+D3", "program": "our DFT code", "values": {"formation energy": -0.367}, "magnetic_order": "antiferromagnetic", "vCPU_hours": 0.57, "longest_run": "Our DFT code, PBE+D3 single point with band energies (6 atoms, 972 k-points, bands at 184 k-points, spin-polarised): 55 s on 4 vCPUs (AMD EPYC)"}, {"method": "rev-vdW-DF2", "program": "VASP 6.6.1", "values": {"formation energy": -0.302}, "magnetic_order": "antiferromagnetic"}, {"method": "revPBE+D3", "program": "our DFT code", "values": {"formation energy": -0.406}, "magnetic_order": "antiferromagnetic", "vCPU_hours": 0.46, "longest_run": "Our DFT code, revPBE+D3 relaxation (6 atoms, 400 k-points, spin-polarised, 5 steps): 59 s on 4 vCPUs (AMD EPYC)"}, {"method": "rVV10", "program": "VASP 6.6.1", "values": {"formation energy": -0.321}, "magnetic_order": "antiferromagnetic"}, {"method": "vdW-DF-cx", "program": "VASP 6.6.1", "values": {"formation energy": -0.318}, "magnetic_order": "antiferromagnetic"}, {"method": "vdW-DF2", "program": "VASP 6.6.1", "values": {"formation energy": -0.21}, "magnetic_order": "antiferromagnetic"}, {"method": "vdW-DF3-opt2", "program": "VASP 6.6.1", "values": {"formation energy": -0.303}, "magnetic_order": "antiferromagnetic"}, {"method": "BEEF-vdW, with its ensemble's spread", "program": "VASP 6.6.1", "relaxed_again_from": "r²SCAN", "magnetic_order_of_its_ground_state": "antiferromagnetic, undecided", "uncertainty_of_the_calculation": {"formation energy": 0.15}, "values": {"formation energy": -0.396}}], "meta-GGAs": [{"method": "LAK", "program": "VASP 6.6.1", "values": {"formation energy": -0.457}, "magnetic_order": "antiferromagnetic", "notes_on_the_results": {"notes": ["Its formation energy is from distorted γ-U (space group Fmmm, antiferromagnetic in LAK, unlike the real metal; LAK puts this form 40 meV per atom lower than α-U) and Si (space group Fd-3m)."]}}, {"method": "OFR2", "program": "VASP 6.6.1", "notes": ["In our tests this functional took one or more elements, which it isn't run on, to energies that seem too low by over 0.1 eV per atom. A compound could do the same."], "values": {"formation energy": -0.303}, "magnetic_order": "antiferromagnetic"}, {"method": "revTPSS", "program": "VASP 6.6.1", "notes": ["In our tests this functional took one or more elements, which it isn't run on, to energies that seem too low by over 0.1 eV per atom. A compound could do the same."], "values": {"formation energy": -0.414}, "magnetic_order": "antiferromagnetic"}, {"method": "r²SCAN", "program": "our DFT code", "values": {"formation energy": -0.416, "cohesive energy": 5.35}, "magnetic_order": "antiferromagnetic, undecided", "vCPU_hours": 13, "longest_run": "Our DFT code, r²SCAN relaxation (24 atoms, 96 k-points, spin-polarised, 8 steps): 6.2 min on 16 vCPUs (AMD EPYC)"}, {"method": "r²SCAN", "program": "VASP 6.6.1", "values": {"formation energy": -0.417, "cohesive energy": 5.38}, "magnetic_order": "antiferromagnetic"}, {"method": "r²SCAN+D3", "program": "our DFT code", "values": {"formation energy": -0.417}, "magnetic_order": "ferromagnetic, undecided", "vCPU_hours": 11, "longest_run": "Our DFT code, r²SCAN+D3 relaxation (12 atoms, 180 k-points, spin-polarised, 12 steps): 12 min on 16 vCPUs (AMD EPYC)"}, {"method": "r²SCAN+D4", "program": "our DFT code", "values": {"formation energy": -0.425}, "magnetic_order": "ferromagnetic, undecided", "vCPU_hours": 9.9, "longest_run": "Our DFT code, r²SCAN+D4 relaxation (12 atoms, 180 k-points, spin-polarised, 12 steps): 7.2 min on 16 vCPUs (AMD EPYC)"}, {"method": "r²SCAN+rVV10", "program": "our DFT code", "values": {"formation energy": -0.398, "cohesive energy": 5.61}, "magnetic_order": "ferromagnetic, undecided", "vCPU_hours": 9.5, "longest_run": "Our DFT code, r²SCAN+rVV10 single point (24 atoms, 128 k-points, spin-polarised, light settings): 4.9 min on 16 vCPUs (AMD EPYC)"}, {"method": "SCAN", "program": "VASP 6.6.1", "notes": ["In our first four compounds of uranium, SCAN in VASP lay unusually far from r²SCAN, by 0.6 to 0.9 eV per U and 3 to 5% in volume. We haven't checked whether that comes from the functional or from its PAW file, which was made for PBE."], "values": {"formation energy": -0.178}, "magnetic_order": "antiferromagnetic"}, {"method": "r²SCAN+rVV10, corrected for spin–orbit coupling", "program": "our DFT code", "structure_from": "r²SCAN+rVV10", "spin_orbit_shift_from": {"formation energy": "r²SCAN+rVV10+SOC in our DFT code"}, "values": {"formation energy": -0.419}, "vCPU_hours": 0.42, "longest_run": "Our DFT code, r²SCAN+rVV10+SOC single point with density of states (6 atoms, 192 k-points, 1,536-point k-mesh for the density of states): 94 s on 16 vCPUs (AMD EPYC)"}, {"method": "r²SCAN, corrected for spin–orbit coupling", "program": "our DFT code", "structure_from": "r²SCAN", "spin_orbit_shift_from": {"formation energy": "r²SCAN+SOC in our DFT code"}, "values": {"formation energy": -0.431}, "vCPU_hours": 11, "longest_run": "Our DFT code, r²SCAN+SOC single point with density of states (24 atoms, 50 k-points, 400-point k-mesh for the density of states): 40 min on 16 vCPUs (Intel Xeon)"}], "hybrid functionals": [{"method": "B3LYP", "program": "Our DFT code and perhaps", "notes": ["Elemental U has several states of the f electrons in B3LYP, and we haven't checked that the lowest is found. So a formation energy is less sure than usual."], "values": {"formation energy": -0.452}, "magnetic_order": "ferromagnetic", "vCPU_hours": 518, "longest_run": "Our DFT code, B3LYP relaxation, unfinished (24 atoms, 64 k-points, spin-polarised): 10 h on 32 vCPUs (Intel Xeon)"}, {"method": "HSE06", "program": "our DFT code", "notes": ["Elemental U has several states of the f electrons in HSE06, and we haven't checked that the lowest is found. So a formation energy is less sure than usual."], "values": {"formation energy": -0.596}, "magnetic_order": "antiferromagnetic", "vCPU_hours": 212, "longest_run": "Our DFT code, HSE06 relaxation (24 atoms, 64 k-points, spin-polarised, 5 steps): 1.9 h on 32 vCPUs (AMD EPYC)"}, {"method": "HSE06+D3", "program": "our DFT code", "notes": ["Elemental U has several states of the f electrons in HSE06+D3, and we haven't checked that the lowest is found. So a formation energy is less sure than usual."], "values": {"formation energy": -0.543}, "magnetic_order": "ferromagnetic, undecided", "vCPU_hours": 53, "longest_run": "Our DFT code, HSE06+D3 relaxation (12 atoms, 100 k-points, spin-polarised, 6 steps): 50 min on 16 vCPUs (AMD EPYC)"}, {"method": "HSEsol", "program": "our DFT code", "notes": ["Elemental U has several states of the f electrons in HSEsol, and we haven't checked that the lowest is found. So a formation energy is less sure than usual."], "values": {"formation energy": -0.533}, "magnetic_order": "antiferromagnetic", "vCPU_hours": 222, "longest_run": "Our DFT code, HSEsol relaxation (24 atoms, 64 k-points, spin-polarised, 6 steps): 2.4 h on 32 vCPUs (Intel Xeon)"}, {"method": "PBE0", "program": "our DFT code", "notes": ["Elemental U has several states of the f electrons in PBE0, and we haven't checked that the lowest is found. So a formation energy is less sure than usual."], "values": {"formation energy": -0.626}, "magnetic_order": "antiferromagnetic", "vCPU_hours": 399, "longest_run": "Our DFT code, PBE0 relaxation (24 atoms, 64 k-points, spin-polarised, 7 steps): 5.2 h on 32 vCPUs (Intel Xeon)"}, {"method": "r²SCAN0", "program": "our DFT code", "notes": ["Elemental U has several states of the f electrons in r²SCAN0, and we haven't checked that the lowest is found. So a formation energy is less sure than usual."], "values": {"formation energy": -0.799}, "magnetic_order": "antiferromagnetic", "vCPU_hours": 211, "longest_run": "Our DFT code, r²SCAN0 relaxation (24 atoms, 64 k-points, spin-polarised, 6 steps): 2.0 h on 32 vCPUs (AMD EPYC)"}, {"method": "r²SCANh", "program": "our DFT code", "notes": ["Elemental U has several states of the f electrons in r²SCANh, and we haven't checked that the lowest is found. So a formation energy is less sure than usual."], "values": {"formation energy": -0.561}, "magnetic_order": "antiferromagnetic", "vCPU_hours": 170, "longest_run": "Our DFT code, r²SCANh relaxation (24 atoms, 64 k-points, spin-polarised, 5 steps): 2.2 h on 32 vCPUs (AMD EPYC)"}, {"method": "HSE06, corrected for spin–orbit coupling", "program": "our DFT code", "structure_from": "HSE06", "spin_orbit_shift_from": {"formation energy": "r²SCAN+SOC in our DFT code"}, "notes": ["Elemental U has several states of the f electrons in HSE06, and we haven't checked that the lowest is found. So a formation energy is less sure than usual."], "values": {"formation energy": -0.61}, "vCPU_hours": 5.7, "longest_run": "Our DFT code, r²SCAN+SOC single point with density of states (24 atoms, 50 k-points, 400-point k-mesh for the density of states): 21 min on 16 vCPUs (AMD EPYC)"}]}, "without_a_value": [{"methods": ["r²SCAN in ABINIT"], "why": "Our set-up doesn't run it."}, {"methods": ["r²SCAN-L in VASP"], "why": "It gave no result. The electrons did not reach self-consistency."}, {"methods": ["AFQMC on cohesion, on r²SCAN in our DFT code"], "why": "Our set-up doesn't run it: This set-up of AFQMC has no energy for a free atom of U."}, {"methods": ["diffusion Monte Carlo on cohesion, on r²SCAN in our DFT code"], "why": "Our set-up doesn't run it: This tool has no energy for a free atom of U."}, {"methods": ["the RPA on formation and cohesion, on r²SCAN in our DFT code"], "why": "Our set-up doesn't run it: For the magnetic cell of this crystal, with 24 atoms in 449 Å³, one of the RPA's runs could outlast the 20 hours on 32 vCPUs that a run is given here. The time also goes by a cell's electrons and its symmetry, and is longer for a metal, a magnet or a narrow gap, which take a finer k-mesh here. That goes by its ground state in r²SCAN, and not by the real crystal."}]}